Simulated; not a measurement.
{"formula": "Ag6PbCl8", "space_group": "R-3", "property": "electric field gradients and quadrupole couplings", "method": {"name": "r²SCAN", "program": "dft", "known_error": "In our tests on 74 crystals, 83 quadrupole couplings of various elements lay typically 10% from the measured ones, and within 25% four times in five, though small ones can be far off."}, "notes": ["The gradients are for atoms at rest. Vzz is the tensor's principal value of largest size. A coupling is the size of eQVzz/h, for the isotope's tabulated quadrupole moment Q (Stone, IAEA, INDC(NDS)-0833, 2021). A site's number counts its element's sites in the structure's order.", "Spin–orbit coupling is left out, which can move the gradients at and beside Pb. In our tests it moved some heavy elements' by next to nothing, and Bi's in Bi₂Se₃ by over half.", "We haven't compared a gradient at Pb with measurement, so the known error doesn't cover it.", "The remaining notes are on the crystal's structure and ground state.", "r²SCAN puts Cu's and Ag's filled d levels too high, so such a compound's gap is typically 1 to 2 eV too narrow, and can close."], "values": {"sites": {"Ag": {"Vzz_1e21_V_per_m2": -6.22, "asymmetry": 0.59}, "Pb": {"Vzz_1e21_V_per_m2": 5.72, "asymmetry": 0.0}, "Cl1": {"Vzz_1e21_V_per_m2": -5.11, "asymmetry": 0.0, "Vzz_axis": "along c", "isotope": "35Cl", "quadrupole_coupling_size_MHz": 10.1, "highest_NQR_line_MHz": 5.05}, "Cl2": {"Vzz_1e21_V_per_m2": -4.98, "asymmetry": 0.49, "Vzz_axis": "at 88° to its shortest bond (to Ag)", "isotope": "35Cl", "quadrupole_coupling_size_MHz": 9.83, "highest_NQR_line_MHz": 5.11}}}, "structure": {"cell": {"a": 10.928, "c": 10.437}, "sites": [["Ag", "18f", 0.0153, 0.237, 0.346], ["Pb", "3a", 0, 0, 0], ["Cl", "6c", 0, 0, 0.3026], ["Cl", "18f", 0.044, 0.5892, 0.7736]], "relaxed_in": "r²SCAN", "starting_structure": "a calculated one from the Alexandria database"}, "ground_state": {"method": "r²SCAN", "program": "dft", "energy_above_hull_meV_per_atom": 31, "magnetic_order": "none"}, "notes_on_the_results": {"notes": ["By Löwdin's projections, Cl1's p orbital along the axis of Vzz holds 1.88 electrons, and the two across it 1.84 each on average; Cl2's p orbital along the axis of Vzz holds 1.91 electrons, and the two across it 1.83 each on average. These counts move charge from anions to cations, so they compare only between sites with like neighbours, and to about 0.03 electron. In our tests an imbalance of under 0.2 electron followed the gradient poorly."]}, "run_times": {"this_property": ["r²SCAN single point with electric field gradients (15 atoms, 5×5×5 k-mesh): 25 s on 4 vCPUs (Intel Xeon).", "r²SCAN single point (15 atoms, 5×5×5 k-mesh): 36 s on 4 vCPUs (Intel Xeon).", "Together these used 4.1 vCPU-minutes."]}}